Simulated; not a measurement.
{"what": "The least recoil energy that knocks HF off a surface, as in sputtering and in the ion step of plasma atomic layer etching", "surface": "bare amorphous HfO₂, then modified (added HF: 12 in the cell, or 10.0 per nm²)", "kick": "It's given to the group HF, led by its F, along the outward normal. All its atoms get the same velocity, whereas a real collision usually hits one. Of a recoil of the F alone, only 95% would be the motion of the group as a whole, so its threshold could be quite different.", "series": "Other records change the material, its ending, the modifier, its coverage, the kicked atoms or the angle.", "method": "Born–Oppenheimer molecular dynamics in plane-wave PAW DFT, with r²SCAN in VASP, a cutoff of 400 eV and no dipole correction. It has Γ alone, Gaussian smearing of 0.08 eV, whose free energy it follows, and the PAW files F, H, Hf_pv and O.", "search": "The kicked atoms are given one common velocity, and the rest start still, at 0 K. Velocity Verlet moves them on VASP's forces, with no thermostat and a time step that keeps each move under about 0.1 Å. As bonds stretch, the electrons are solved again from spin-polarised starts, and a lower state is taken. A trial near the threshold then goes back to about where that state became the lower. The energy that it still gains is added to the outward motion of the kicked atoms and their ligands. A trial ends once the leading atom has turned back, or has come clear, with whatever it carries, by 2.5 Å more than the covalent radii's sum and at least 4 Å, or by 0.8 Å less once it's over the whole slab and pulled by under 0.2 eV/Å. One that does neither in 1.6 ps or 700 steps, or that nears the slab's next image, counts as not leaving. One that is clear counts as leaving if it has energy to spare. That is its kinetic energy along the normal, less the binding that remains and the numerical drift of the total energy, of which a hot molecule, or one with atoms that weren't kicked, is charged only its rise's share. The binding comes from the slab and the fragment calculated apart, each neutral and as it stands. Kicks are tried until one that takes it off and one that doesn't lie within 6%. That assumes that a stronger kick never does less, which can fail where the atom runs into others or can take them with it. Where that seemed likely, a weaker kick was tried too.", "limits": "This is one site and one direction, and counts only the first flight. What leaves is taken to be neutral, and the electrons stay in their lowest state that was found. Their total spin is free to change, which a real flight may be too quick for, and would then cost more. There are no vibrations, which would spread the threshold, and no spin–orbit coupling, which would lower it for a heavy open-shell atom. It isn't the ion energy at which sputtering begins, since an ion passes on only part of its energy, and that has to be turned outwards.", "check_against_measurements": "Three thresholds in r²SCAN were checked against electron-beam damage. A threshold's largest part is the energy to free an atom, which was checked by 24 elements' cohesive energies, without zero-point or spin–orbit terms. In r²SCAN those are a mean of 0.36 eV (6%) off, and the differences between elements 0.51 eV (25%), of which 94% have the right sign. The three thresholds meet the marks that were set beforehand, and those differences miss theirs, of 20%. Neither check has a surface of this sort, so it's unchecked.", "slab": "Hf₂₈F₁₂H₁₈O₅₉, over 119 Å². The slab was cut from a glass that the learned potential PET-MAD-S 1.6 quenched from the melt, and that r²SCAN+rVV10 relaxed to zero stress. Its lower part is held, and carries three split water molecules. That potential placed the water, and annealed the slab, and r²SCAN+rVV10 then chose among several forms. Of the surface before its modification: This is one patch of 1.2 nm² of one glass, whose sites differ from each other and from other patches'. The modified layer is the lowest, in r²SCAN+rVV10 in our DFT code, of those that learned potentials proposed after 10,182 trial structures. A plasma leaves a layer that is less ordered, and often thicker. Its lattice is r²SCAN+rVV10's, from our DFT code. Its free atoms were relaxed in r²SCAN in VASP, to a largest force of 0.04 eV/Å.", "threshold_in_r²SCAN": {"eV": 1.52, "between_eV": [1.488, 1.57], "found": "where the spare energy vanishes, by interpolation", "the_F_leaves_just_above_it_as": "HF", "ratio_to_the_frozen_removal_energy": 0.92}, "the_kicked_atoms": {"about": "In r²SCAN, before the kick. Bonds are judged by distance, up to 1.25 times the covalent radii's sum, but none is counted between a compound's cations, and only one for an H on a non-metal. Bader's charges scatter by about 0.1 e between like atoms.", "kicked_mass_Da": 20.0, "depth_of_the_F_under_the_highest_atom_Å": 1.84, "bonds_to_the_rest_Å": {"F–Hf": [2.5]}, "bonds_within_the_group_Å": {"F–H": [1.03]}, "Bader_charges_e": {"the_kicked_F": -0.81, "the_whole_group": -0.05, "mean_of_the_atoms_that_hold_it": {"Hf": 2.68}}, "the_slab's_gap_on_these_k_points_eV": 4.38}, "frozen_removal_energy": {"about": "The energy to take the kicked atoms far away with every atom frozen, theirs and the slab's, as single points on the r²SCAN structure. The slab and the free atoms are each neutral, and each the lowest that a few starting spins led to. The other methods start from r²SCAN's electronic states, and only rVV10 has long-range dispersion. Nothing relaxes, so it's more than a desorption energy.", "eV": {"r²SCAN": 1.66, "r²SCAN+rVV10": 1.77, "PBEsol": 1.61, "RPBE": 1.01, "HSE06": 1.49}, "the_methods": "agree that it costs energy", "spread_eV": 0.76, "spread_%_of_r²SCAN's": 46.2, "moments_in_r²SCAN_μB": {"free HF": 0, "the slab that is left": 0.0}}, "trials_in_r²SCAN": [{"kick_eV": 1.488, "outcome": "HF comes clear, but would fall back", "after_fs": 166, "steps_calculated": 111, "highest_rise_of_the_group's_centre_Å": 3.21, "spare_eV": -0.03, "drift_of_the_total_energy_%_of_the_kick": 6.2}, {"kick_eV": 1.57, "outcome": "HF leaves", "after_fs": 147, "steps_calculated": 98, "highest_rise_of_the_group's_centre_Å": 3.27, "spare_eV": 0.06, "drift_of_the_total_energy_%_of_the_kick": 5.5}, {"kick_eV": 2.617, "outcome": "HF leaves", "after_fs": 87, "steps_calculated": 58, "highest_rise_of_the_group's_centre_Å": 3.5, "kinetic_energy_along_the_normal_eV": 1.23, "binding_that_remains_eV": 0.04, "spare_eV": 1.15, "drift_of_the_total_energy_%_of_the_kick": 2.6}], "the_slowest_flight_that_left": {"about": "In r²SCAN, after the kick of 1.57 eV. The rise, the kinetic energy and the pull are along the normal, for the centre of mass of the kicked atoms with any ligands that hung on them, less any that have broken away. Their moment is that within the PAW spheres, which hold only part of it.", "columns": ["fs", "rise_Å", "kinetic_energy_eV", "the_cell's_potential_energy_eV", "pull_back_eV_per_Å", "moment_μB"], "rows": [[13.3, 0.5, 1.35, 0.17, 0.58, 0.0], [28.3, 1.01, 1.07, 0.38, 0.58, 0.0], [44.8, 1.5, 0.77, 0.55, 0.66, 0.0], [65.8, 2.01, 0.47, 0.75, 0.46, 0.0], [92.8, 2.52, 0.28, 0.99, 0.27, 0.0], [125.8, 3.0, 0.19, 1.1, 0.13, 0.0]], "hardest_pull_eV_per_Å": 0.66, "at_a_rise_of_Å": 1.55, "as_HF_comes_clear": {"angle_from_the_normal_deg": 48, "kinetic_energy_of_its_sideways_motion_eV": 0.19, "kinetic_energy_of_its_rotation_and_vibration_eV": 0.02, "kinetic_energy_of_the_slab_eV": 0.21, "largest_move_of_an_atom_of_the_slab_Å": 0.42}}, "tests_of_the_method": {"The frozen removal energy in r²SCAN on a shifted 2×2 mesh": {"eV": 1.66, "difference_eV": 0.0, "difference_%": 0.1}}, "structure": {"about": "In Å, with atoms counted from 0.", "cell": [[11.045, 0.0, 0.0], [-0.301, 10.819, 0.0], [0.0, 0.0, 27.3]], "symbols": ["O", "O", "O", "Hf", "Hf", "O", "O", "O", "Hf", "O", "Hf", "Hf", "O", "O", "O", "O", "O", "Hf", "O", "Hf", "Hf", "O", "O", "O", "O", "O", "O", "Hf", "O", "O", "Hf", "O", "Hf", "Hf", "O", "Hf", "O", "O", "O", "Hf", "O", "H", "H", "O", "H", "H", "O", "H", "H", "O", "Hf", "O", "O", "O", "O", "O", "Hf", "Hf", "O", "O", "Hf", "O", "O", "Hf", "O", "O", "O", "O", "Hf", "O", "Hf", "O", "Hf", "O", "O", "O", "O", "Hf", "O", "Hf", "O", "Hf", "Hf", "O", "O", "O", "O", "Hf", "O", "O", "O", "O", "Hf", "F", "H", "F", "H", "H", "H", "F", "H", "F", "H", "H", "H", "F", "F", "F", "H", "H", "F", "F", "H", "F", "F", "H", "F"], "positions": [[4.261, 1.958, 4.916], [9.528, 8.735, 4.066], [10.165, 4.413, 4.75], [1.026, 4.792, 4.981], [-0.088, 9.996, 4.558], [4.146, 7.474, 2.655], [6.901, 8.256, 4.61], [1.971, 3.436, 3.627], [3.057, 7.979, 4.209], [5.046, 4.194, 6.951], [2.333, 1.742, 4.914], [5.618, 2.347, 6.356], [9.872, 0.572, 5.287], [7.57, 2.533, 5.751], [1.544, 9.102, 3.87], [0.983, 5.385, 6.872], [2.018, 6.307, 4.3], [8.725, 8.243, 5.782], [9.403, 6.454, 6.39], [8.717, 4.309, 6.109], [5.617, 9.168, 6.042], [10.53, 9.066, 6.431], [4.279, 2.08, 8.061], [5.564, 0.263, 6.567], [1.72, 0.124, 5.932], [3.958, 7.954, 6.117], [6.887, 7.56, 6.973], [8.797, 1.012, 6.78], [7.66, 9.826, 6.836], [9.74, 2.813, 7.216], [-0.152, 6.857, 7.828], [7.726, 4.499, 7.956], [0.732, 10.249, 7.7], [0.517, 3.438, 7.92], [1.548, 3.061, 6.13], [6.206, 5.764, 7.69], [1.466, 8.172, 7.661], [6.846, 1.814, 8.203], [5.192, 9.052, 8.168], [3.387, 7.977, 8.179], [6.962, 5.309, 5.578], [6.879, 6.044, 4.958], [6.892, 8.544, 3.691], [1.034, 0.885, 3.479], [0.503, 1.544, 3.021], [2.618, 3.776, 3.006], [4.565, 9.685, 4.312], [4.377, 10.627, 4.22], [3.936, 6.808, 2.0], [4.215, 6.145, 8.307], [3.983, 3.959, 8.784], [9.36, 8.087, 8.743], [9.985, 0.17, 8.228], [10.354, 5.048, 8.685], [5.75, 4.11, 9.772], [2.796, 10.218, 8.564], [5.215, 0.336, 8.61], [7.314, 8.69, 8.791], [0.99, 1.479, 8.356], [3.756, 2.828, 10.547], [7.544, 3.161, 9.567], [-0.037, 3.08, 10.275], [0.392, 6.937, 9.976], [5.199, 3.341, 11.813], [6.743, 6.837, 9.478], [0.434, 9.844, 9.711], [4.444, 0.159, 10.501], [6.658, 10.474, 9.589], [10.764, 1.023, 9.967], [8.293, 4.743, 10.685], [10.321, 5.102, 10.707], [8.836, 1.689, 10.206], [2.28, 10.14, 10.654], [2.029, 3.995, 9.163], [6.657, 2.105, 11.244], [7.925, 8.684, 10.825], [2.978, 8.164, 10.206], [10.027, 8.554, 10.652], [5.806, 5.332, 12.044], [7.451, 6.553, 11.381], [5.925, 3.472, 13.895], [7.58, 11.059, 11.263], [4.808, -0.047, 14.138], [1.587, 1.098, 11.057], [9.578, 10.491, 11.316], [8.378, 0.569, 13.409], [1.088, 5.037, 11.661], [1.897, 3.145, 11.18], [9.478, 6.813, 11.604], [0.891, 2.743, 13.196], [4.685, 8.599, 14.181], [0.9, 8.631, 11.914], [2.034, 6.784, 11.331], [-1.142, 4.182, 12.679], [-2.167, 4.759, 13.169], [6.182, -0.365, 12.391], [5.002, 0.178, 11.294], [0.978, 8.846, 12.856], [5.535, 5.705, 12.896], [-3.014, 5.28, 13.449], [7.762, 0.199, 14.111], [4.536, 1.535, 12.85], [1.492, 3.065, 13.885], [3.925, 8.057, 13.88], [5.673, 2.796, 14.586], [3.373, -0.743, 12.599], [5.062, 1.559, 15.288], [2.753, 7.065, 13.131], [6.712, 3.997, 14.113], [5.51, 8.22, 13.787], [3.461, 5.532, 10.724], [6.609, -0.384, 14.912], [0.083, 3.317, 13.212], [3.286, -0.408, 15.211], [3.286, 3.74, 12.753], [9.298, 0.47, 13.683], [6.7, 7.563, 12.926]], "held_atoms": [0, 1, 2, 3, 4, 5, 6, 7, 8, 9, 10, 11, 12, 13, 14, 15, 16, 17, 18, 19, 20, 21, 22, 23, 24, 25, 26, 27, 28, 29, 30, 31, 32, 33, 34, 35, 36, 37, 38, 39, 40, 41, 42, 43, 44, 45, 46, 47, 48], "kicked_atoms": [99, 94], "direction_of_the_kick": [0, 0, 1], "moves_of_over_0.2_Å_by_the_end_of_the_trial_at_1.57_eV": {"O 78": [0.25, -0.08, 0.16], "H 94": [0.45, -0.02, 3.21], "H 98": [0.35, -0.09, 0.19], "F 99": [0.94, -1.33, 3.27], "H 102": [-0.17, -0.2, 0.03], "H 104": [-0.14, -0.13, 0.07], "H 108": [0.06, -0.37, 0.17], "F 110": [0.14, 0.08, 0.18], "F 116": [0.24, -0.13, 0.09]}}, "run_times": ["r²SCAN relaxation in VASP (117 atoms): 514 s on 32 vCPUs (AMD EPYC).", "single point in VASP (r²SCAN), 7 runs (115 to 117 atoms): 87 to 336 s each on 32 vCPUs (AMD EPYC, Intel Xeon).", "single points of a free atom or molecule in VASP, in several spin states (r²SCAN), 4 runs (2 atoms): 48 to 231 s each on 16 vCPUs (AMD EPYC, Intel Xeon).", "a leg of a r²SCAN trajectory in VASP, 4 runs (117 atoms): 1,299 to 4,556 s each on 32 vCPUs (AMD EPYC, Intel Xeon).", "single points in VASP (r²SCAN, r²SCAN+rVV10, PBEsol, RPBE), 2 runs (115 to 117 atoms): 215 to 237 s each on 32 vCPUs (AMD EPYC).", "single points of a free atom or molecule in VASP, in several spin states (r²SCAN, r²SCAN+rVV10, PBEsol, RPBE) (2 atoms): 95 s on 16 vCPUs (AMD EPYC).", "r²SCAN single point in VASP, with Bader's charges by critic2 (117 atoms): 169 s on 32 vCPUs (AMD EPYC).", "single points in VASP (r²SCAN, HSE06), 2 runs (115 to 117 atoms): 1,035 to 1,049 s each on 32 vCPUs (AMD EPYC).", "single points of a free atom or molecule in VASP, in several spin states (r²SCAN, HSE06) (2 atoms): 71 s on 16 vCPUs (AMD EPYC)."]}